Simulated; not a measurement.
{"formula": "MgSnN2", "space_group": "I-42d", "property": "spin–orbit splittings at the band edges", "method": {"name": "r²SCAN with spin–orbit coupling", "program": "dft", "known_error": "In our tests on 11 semiconductors with no atom heavier than tellurium, r²SCAN's split-off energies were typically 5% under the measured ones (in Carrier and Wei, arXiv:cond-mat/0403409), while its gaps are usually too narrow, and its spin splittings have had only one test against measurement (Sakano et al., arXiv:1205.3005)."}, "notes": ["The bands, and so the gap, were made self-consistent with spin–orbit coupling, with no atom moved.", "The remaining notes are on the crystal's structure and ground state.", "The gap in r²SCAN is typically 20 to 30% too narrow, by our tests."], "values": {"r²SCAN_gap_without_the_coupling_eV": 1.5, "r²SCAN_gap_with_the_coupling_eV": 1.5, "valence_top_at": "Γ", "conduction_bottom_at": "Γ", "valence_spin_splitting_meV": 0, "valence_spin_splitting_coefficient_α_eV_Å": "under 0.05", "conduction_spin_splitting_meV": 0, "conduction_spin_splitting_coefficient_α_eV_Å": "under 0.05"}, "measured": ["Measured on MgSnN2 (alloy, Fm-3m): band gap 2.3 eV."], "structure": {"cell": {"a": 4.83, "c": 9.564}, "sites": [["Mg", "4a", 0, 0, 0], ["Sn", "4b", 0, 0, 0.5], ["N", "8d", 0.254, 0.25, 0.125]], "relaxed_in": "r²SCAN", "starting_structure": "a calculated one from the Open Quantum Materials Database"}, "ground_state": {"method": "r²SCAN", "program": "dft", "energy_above_hull_meV_per_atom": 21, "magnetic_order": "none"}, "notes_on_the_results": {"notes": ["Without the coupling, the valence edge at Γ has three levels within 5.8 meV. With it, the second pair of levels there lies 4.5 meV lower than the first, and the third 13 meV lower. The closest fit to one threefold level has a split-off energy of 10 meV. That doesn't count as a value, since unrelated levels can fit so small an energy by chance.", "Without the coupling, the conduction edge isn't a threefold level that lies clear of the other bands, so it gets no split-off energy.", "Spins at the valence edge: the band's two branches lie within 1 meV of each other. Near Γ they have no splitting that is linear in k, or one with a coefficient under 0.05 eV Å.", "Spins at the conduction edge: the band's two branches lie within 1 meV of each other. Near Γ they have no splitting that is linear in k, or one with a coefficient under 0.05 eV Å.", "The remaining notes are on the crystal's structure and ground state.", "The crystal lies 21 meV per atom above another structure of this formula, one from the Materials Project in space group Pna2_1."]}, "run_times": {"this_property": ["r²SCAN+SOC single point with band energies (8 atoms, 75 k-points, with a search for the band edges over many further k-points): 13 s on 16 vCPUs (AMD EPYC)."]}}